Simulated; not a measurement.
{"formula": "BiVO4", "space_group": "I4_1/amd", "property": "point defect", "of": {"defect": "Mo on V's site"}, "method": {"name": "DD-RSH-CAM supercell at one k-point, with the atoms held where r²SCAN left them after a search in PBEsol, and corrected for its size", "program": "Our DFT code for the hybrid's energies, with VASP 6.6.1 for the search and the defect's orbitals, our DFT code for the band gap and the permittivities, and pydefect 0.10.1 for the correction", "known_error": "Seventeen donors' levels were 0.19 eV from measured ones on average, but the six deeper than 0.1 eV were 0.4 off and the worst 1.7. Those checks against measurement, and any on this hybrid's levels in the notes, took its energies from VASP, and weren't repeated with our DFT code's, which are used here."}, "notes": ["Charges from +1 to −1 were calculated, in a supercell of 48 atoms whose images lie 9.7 Å apart. There, at one mean-value k-point, away from Γ, VASP relaxed nine defect structures with PBEsol, and then, with r²SCAN, the best at each charge that the defect held. A relaxation stops, often at its first step in the second functional, once it is predicted to gain under 4 meV more in the first or 8 meV in the second, and that gain is counted. One that runs out of steps may have up to 50 meV left. The size correction (after Kumagai and Oba) uses a static permittivity of 49 to 52 by axis.", "Only the nearest neighbours are listed, so longer bonds may be left out.", "The remaining notes are on the crystal's structure and ground state.", "With spin–orbit coupling a gap in r²SCAN is usually too narrow, so it needn't be nearer the real one than the gap without."], "caution": "Some of these results are doubtful; see the notes after them.", "structure": {"origin_choice": 2, "cell": {"a": 7.303, "c": 6.441}, "sites": [["Bi", "4a", 0, 0.75, 0.125], ["V", "4b", 0, 0.25, 0.375], ["O", "16h", 0, 0.0689, 0.2059]], "relaxed_in": "r²SCAN", "starting_structure": "a measured one from the Crystallography Open Database"}, "values": {"host_band_gap_eV": 4.68, "stable_charges": [1, 0], "further_charges_may_be_stable": true, "transition_levels": [{"charges": "+1/0", "above_valence_band_eV": 2.74, "below_conduction_band_eV": 1.93}]}, "ground_state": {"method": "r²SCAN", "program": "our DFT code", "energy_above_hull_meV_per_atom": 0, "magnetic_order": "none"}, "notes_on_the_results": {"notes": ["VASP then ran DD-RSH-CAM on two of the defect's structures and on the perfect cell, with the atoms held. Those are the states that were stable in r²SCAN or might become so, with any other spin that lay lowest in PBEsol but that neither of the two could hold, and the hybrid hasn't tested any other charge. The valence-band top is the perfect cell's highest level, moved by r²SCAN's step from its k-point to the true top, and the gap of 4.7 eV is DD-RSH-CAM's by our DFT code. These values leave out spin–orbit coupling, which narrows the ground state's gap by 0.20 eV. DD-RSH-CAM's share of exact exchange falls from 100% at short range to 19% at long range, which is the inverse of the crystal's electronic permittivity, and is half way between at 0.4 Å. Where a band edge is made of d levels whose shell isn't full, DD-RSH-CAM's gap can be far too wide: by 1 to 3 eV in the monoxides from MnO to NiO (Liu et al., 2020, J. Phys.: Condens. Matter 32, 015502). In our tests it is 0.7 eV too wide in TiO₂, whose shell is empty, and in LiCoO₂, whose cobalt has no moment, it is 6.5 eV where HSE06 gives 4.2. Our DFT code then ran each of VASP's DD-RSH-CAM supercells again, with its own PAW files, starting from VASP's spins, and sought no other spin. The hybrid's energies and forces, the potentials for its size corrections and the perfect cell's levels are all our DFT code's. VASP's runs give only the shapes and heights of the defect's orbitals, which decide whether a state counts, and the atoms' shares of the spin.", "As the Fermi level rises through the gap, the defect's charge goes from +1 to 0. (+1/0) lies 2.74 eV above the valence-band top and 1.93 eV below the conduction-band bottom. No negative state was found to be stable in the gap (but no starting structure put a second electron into the first one's distortion).", "Counting from the valence-band top, the study from r²SCAN's energies, in HSE06's gap of 3.7 eV, has (+1/0) at 3.06 eV. That puts (+1/0) 0.68 eV below HSE06's conduction-band bottom. That study's energy at a charge of 0 isn't plain r²SCAN's, whose self-interaction tends to spread a carrier. The trapped electron's energy is taken from its orbital, as calculated in the same structure without that carrier. That study's figures are by VASP.", "At a charge of +1, it has 4 O at 1.76 Å, where V had 4 O at 1.71 Å. At a charge of 0, with one unpaired electron and 95% of the atoms' spin on one V, it has 4 O at 1.76 Å, where V had 4 O at 1.71 Å.", "At a charge of 0, DD-RSH-CAM leaves a force of 1.5 eV/Å, net of any in the perfect cell, on an atom, so that state might gain up to some tenths of an eV by relaxing. With self-interaction taken out, the study in r²SCAN traps an electron 0.68 eV from the conduction-band bottom, at a charge of 0. Methods can differ by half an eV or more on such a carrier, even on one structure.", "Where Mo has a partly filled d or f shell, its levels are less sure, since its structures and spins come from semilocal functionals, and a hybrid too can misplace such a shell. At a charge of −1 the extra electrons spread widely from each of the search's usual starting structures that settled in PBEsol, whose conduction band lies too low. So three distorted starting structures were relaxed again at a k-point where that band lies 0.14 eV higher. None gave a settled structure with those electrons localised in the gap. A DX centre isn't ruled out.", "Another form of this crystal is 1 meV per atom lower, so this one may be unstable to a distortion that this supercell can't hold.", "The remaining notes are on the crystal's structure and ground state.", "Without spin–orbit coupling, a wide gap in r²SCAN of an oxide of Bi is typically within about 10% of the measured edge of absorption."]}, "run_times": {"this_property": ["Our DFT code, r²SCAN DFPT permittivity and Born charges with their ground state (12 atoms, 5×5×5 k-mesh, further k-points of its own for the field's response): 11 s on 16 vCPUs (AMD EPYC).", "Our DFT code, RPA@r²SCAN dielectric matrix at one q-point with its ground state (12 atoms, 4 k-points, 717 empty bands, 150 eV screening cutoff): 14 s on 16 vCPUs (AMD EPYC).", "Our DFT code, DD-RSH-CAM single point (12 atoms, 4×4×4 k-mesh): 27 s on 16 vCPUs (AMD EPYC).", "Our DFT code, DD-RSH-CAM's screened stand-in single point with band energies (12 atoms, 4×4×4 k-mesh, bands at 3 k-points): 51 s on 16 vCPUs (AMD EPYC).", "Our DFT code, r²SCAN single point (12 atoms, 4×4×4 k-mesh): 8 s on 4 vCPUs (AMD EPYC).", "Our DFT code, HSE06 single point with band energies (12 atoms, 4×4×4 k-mesh, bands at 3 k-points): 38 s on 16 vCPUs (AMD EPYC).", "Our DFT code, r²SCAN single point with band energies (12 atoms, 5×5×5 k-mesh, bands at 4 k-points): 7 s on 4 vCPUs (AMD EPYC).", "Our DFT code, r²SCAN DFPT Γ-point phonons, permittivity and Born charges with their ground state (12 atoms, 5×5×5 k-mesh, further k-points of its own for the field's response): 34 s on 16 vCPUs (AMD EPYC).", "pydefect, finite-size charge corrections, 14 runs: 2 to 3 s each on 4 vCPUs, summing to 34 s.", "Our DFT code, DD-RSH-CAM single point of a supercell, 3 runs (48 atoms, 1 k-point): from 1.9 min to 4.8 min on 4 vCPUs (Intel Xeon), summing to 11 min.", "Its runs, timed or not, include those on the perfect crystal, and the semilocal search for the defect's structures."]}}